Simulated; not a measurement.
{"material": "amorphous SiO₂/largely crystalline HfO₂ with an oxide layer of 50% Gd and 50% Zr", "family": "dipole layers between amorphous silica and largely crystalline hafnia", "design": {"dopant": "Gd", "codopant": "Zr", "share": 50}, "added_cations_1e14_per_cm2": {"Gd": 3.63, "Zr": 3.63}, "method": "Learned potentials made this structure. NEP89 quenched the two films, and PET-MAD relaxed them, and then, with every mass set to 25 u, melted the middle of the stack at 5000 K, held it at 3200 K for 4.5 ps, cooled it to 1400 K in 9 ps and then to 100 K, and relaxed it. r²SCAN in VASP at 420 eV (PAW, Γ point, dipole correction) then relaxed it for up to 12 steps, towards 0.12 eV/Å. Atoms tagged 0 stayed where the potentials put them, and those tagged 2 moved as one body. A threshold shift is the vacuum step of a blank, which is the same stack with a layer of HfO₂, less this stack's. The learned potential is poor for open 4f shells, so it melted Y in place of Gd, and only the DFT relaxation tells the two apart. There Gd is trivalent, with its 4f electrons held in the core, so their levels are left out of the gap. Our DFT code has no PAW file of Eu, Gd or Yb with 4f in the core, so VASP calculated these cells. The undoped ones are our DFT code's.", "check_against_measurements": "This method missed its check: for six elements, differences between mean shifts were 0.32 V off, where 0.25 was allowed and predicting no change gives 0.44. That supports a large change's direction, and not its size. The other quantities are unchecked. Measured with Gd alone, in other stacks: about −0.35 V from a cap of unknown dose, though +0.11 V without the gate's silicon overlayer (Caraveo-Frescas et al., Applied Physics Letters, 2012). No measured shift was compared for Zr.", "limits": "There is no silicon channel, gate metal or fixed charge, and the layer was put at the interface by hand. The potentials have no explicit long-range electrostatics. PET-MAD's energies favour large dipoles more than r²SCAN's do, so it probably exaggerates differences between layers. The slab's free faces can set its gap. The melt's height is fixed by an assumed volume for each oxide, which the added thickness mostly repeats.", "note": "This is one small glass. Its step scatters from glass to glass by 0.6 to 1.2 V, depending on the layer, so only the mean of many is a prediction. A state's shares are of its weight inside VASP's PAW spheres, and another division would give other shares.", "zero_of_the_shifts": "The blank only adds HfO₂ to HfO₂, which should shift nothing, yet its vacuum step lies 0.26 ± 0.05 V from that of the stack with no layer, for an unknown cause. So the zero of these shifts is unsure by about that much, and those from the blank were mostly more negative than the measured ones. This layer's mean shift is negative from the blank and positive from the stack with no layer, so the calculation doesn't show which way it moves a threshold.", "threshold_shift_of_all_cells_V": {"mean": -0.202, "standard_error": 0.063, "cells": 128, "mean_from_the_stack_with_no_layer": 0.063}, "r2SCAN": {"vacuum_step_hafnia_less_silica_eV": -1.051, "slab_gap_eV": 4.048, "highest_filled_state_shares": {"O": 0.93, "Si": 0.0, "Hf": 0.04, "Zr": 0.02, "Gd": 0.01}, "lowest_empty_state_shares": {"O": 0.14, "Si": 0.0, "Hf": 0.38, "Zr": 0.32, "Gd": 0.15}, "threshold_shift_V": -0.893, "largest_force_left_eV_per_angstrom": 0.059, "dopants": {"Gd": {"effective_coordination_number": 5.75, "oxygen_bond_angstrom": 2.322, "share_of_its_oxygens_on_Si": 0.33, "share_of_its_oxygens_on_Hf": 0.76}, "Zr": {"effective_coordination_number": 5.92, "oxygen_bond_angstrom": 2.109, "share_of_its_oxygens_on_Si": 0.29, "share_of_its_oxygens_on_Hf": 0.76}}, "Si_O_Si_bridges": 42, "oxygens_on_one_Si": 12, "O_O_bonds": 0}, "structure_from_the_learned_potentials": {"cell_angstrom": [10.5, 10.5, 29.0], "elements": "O O O O O Si Si O Si Si Si Si O O O O O O Si O O O Si O Si Si O Si Si O O O O O O Si O O O O Si O O O O Si Si Si O O O Si Si Si O O O O O O O Si O O O Si O O Si Si O O Hf Hf O Hf Hf O Hf O O O O O Hf O O O O Hf O O Hf Hf Hf Hf Hf O Hf O O Hf Hf O O O O O O O O Hf O O Hf O Hf O O O O O Hf O O Hf O O O O O Hf O O O O Hf O Hf O O O Hf O O O O Zr O Zr O Gd Gd O O Zr O O O O O Gd O Gd O Zr", "tags": "1110001010101101001111000100110001011100111010110101001111011100011100002121211222111211111221211111222121112222222222212111111221222111211212221111111111111111111111", "positions_angstrom": [[7.574, 0.582, 10.004], [1.312, 7.726, 9.609], [10.086, 9.971, 13.052], [3.056, 2.138, 5.184], [9.836, 2.84, 7.477], [6.588, 8.017, 8.433], [10.138, 6.757, 12.331], [6.633, 6.939, 7.229], [2.816, 8.207, 9.251], [5.746, 5.693, 6.741], [2.892, 4.883, 11.991], [9.728, 3.36, 5.922], [9.555, 9.514, 10.397], [1.804, 4.199, 13.003], [7.892, 8.933, 8.279], [3.285, 1.428, 10.19], [4.562, 0.267, 6.351], [6.863, 2.815, 7.417], [5.3, 8.184, 10.997], [1.662, 1.829, 12.181], [2.33, 10.281, 16.372], [6.315, 7.451, 9.932], [1.737, 2.535, 6.017], [1.404, 1.349, 7.094], [3.181, 6.99, 6.597], [0.953, 6.147, 9.888], [0.522, 5.616, 8.426], [4.098, 9.515, 7.218], [0.18, 9.423, 11.606], [5.54, 9.776, 10.877], [2.936, 9.624, 8.369], [5.341, 8.984, 8.107], [10.031, 4.957, 6.047], [1.498, 10.138, 10.999], [1.696, 6.51, 6.196], [1.752, 1.197, 10.701], [3.75, 8.035, 10.567], [0.112, 6.083, 13.712], [3.284, 7.019, 8.231], [5.412, 4.876, 8.102], [4.476, 2.31, 10.797], [0.666, 1.693, 9.59], [3.97, 5.672, 12.831], [1.871, 3.975, 6.786], [2.234, 5.402, 10.606], [6.883, 3.196, 5.822], [0.349, 6.682, 15.219], [1.889, 2.672, 13.558], [3.531, 8.483, 6.095], [9.401, 7.266, 15.673], [0.426, 2.668, 5.062], [5.551, 7.241, 14.05], [5.512, 3.273, 8.217], [0.095, 1.511, 8.049], [10.236, 5.896, 10.948], [0.688, 7.964, 12.054], [0.758, 2.193, 14.607], [8.677, 7.411, 12.506], [6.562, 4.777, 5.692], [5.571, 1.636, 11.805], [7.338, 0.05, 12.665], [8.631, 10.1, 9.168], [9.449, 0.382, 7.951], [4.343, 6.039, 6.017], [8.344, 2.953, 5.214], [6.579, 0.41, 11.303], [5.524, 2.835, 9.72], [5.733, 7.771, 12.494], [0.892, 5.282, 6.887], [4.426, 1.811, 5.975], [4.299, 2.592, 7.398], [5.72, 2.302, 5.127], [7.396, 1.864, 23.508], [0.206, 3.536, 19.819], [2.143, 0.72, 23.928], [3.982, 8.139, 19.809], [3.896, 1.87, 23.508], [6.667, 6.481, 16.869], [9.559, 0.887, 18.615], [2.14, 5.974, 23.936], [0.393, 3.123, 21.929], [9.143, 8.413, 23.877], [1.859, 7.651, 17.941], [2.241, 9.355, 20.146], [3.812, 2.625, 16.502], [5.648, 0.72, 23.931], [3.936, 6.47, 17.044], [6.945, 2.949, 14.652], [3.634, 1.447, 18.512], [7.499, 3.102, 19.679], [9.744, 3.18, 18.094], [0.391, 5.649, 22.121], [3.891, 7.124, 23.505], [2.094, 10.476, 18.423], [9.144, 9.781, 22.399], [7.877, 8.031, 16.665], [7.406, 8.54, 19.769], [7.545, 1.407, 18.154], [0.056, 3.344, 16.27], [0.182, 9.758, 17.986], [9.141, 5.972, 23.938], [0.392, 1.866, 23.509], [5.645, 9.785, 22.403], [5.771, 1.845, 19.895], [5.643, 5.976, 23.935], [0.972, 1.499, 19.133], [9.741, 1.361, 16.46], [2.214, 3.893, 20.236], [7.396, 0.398, 22.11], [5.643, 3.162, 23.883], [9.144, 3.158, 23.891], [2.142, 9.787, 22.399], [2.14, 8.415, 23.871], [0.392, 8.375, 21.918], [7.394, 7.121, 23.508], [0.392, 0.402, 22.113], [9.143, 4.531, 22.416], [7.403, 3.121, 21.929], [5.639, 8.416, 23.877], [6.195, 5.737, 14.236], [3.894, 8.376, 21.919], [9.019, 4.365, 15.622], [4.05, 3.007, 19.883], [3.505, 6.267, 19.523], [5.619, 9.632, 20.228], [3.093, 8.214, 16.341], [5.35, 1.188, 16.559], [7.398, 8.37, 21.921], [3.892, 5.648, 22.122], [4.953, 4.03, 15.823], [3.897, 0.402, 22.115], [5.643, 4.536, 22.413], [2.145, 3.161, 23.883], [6.899, 4.136, 17.905], [8.966, 4.482, 20.353], [5.644, 4.361, 20.234], [0.391, 7.123, 23.505], [6.958, 9.411, 17.908], [5.587, 0.427, 18.455], [9.142, 0.715, 23.929], [9.074, 9.654, 20.17], [7.395, 5.648, 22.122], [2.14, 4.534, 22.412], [3.895, 3.124, 21.926], [4.237, 7.84, 14.744], [0.952, 5.508, 16.159], [4.056, 9.299, 18.083], [7.125, 4.662, 15.874], [9.108, 1.958, 20.228], [2.259, 5.471, 17.981], [0.6, 5.56, 19.087], [7.495, 1.28, 15.885], [5.128, 3.833, 13.648], [1.325, 8.017, 15.232], [4.03, 4.041, 18.163], [5.416, 5.626, 18.361], [1.969, 3.394, 16.998], [5.889, 7.163, 19.585], [6.756, 8.171, 14.781], [8.572, 9.798, 15.399], [8.659, 7.526, 18.539], [0.365, 10.318, 15.314], [3.328, 2.5, 14.36], [0.209, 7.832, 19.382], [3.875, 3.55, 11.616], [8.167, 9.012, 13.542]]}, "structure_after_r2SCAN": {"cell_angstrom": [10.5, 10.5, 29.0], "elements": "O O O O O Si Si O Si Si Si Si O O O O O O Si O O O Si O Si Si O Si Si O O O O O O Si O O O O Si O O O O Si Si Si O O O Si Si Si O O O O O O O Si O O O Si O O Si Si O O Hf Hf O Hf Hf O Hf O O O O O Hf O O O O Hf O O Hf Hf Hf Hf Hf O Hf O O Hf Hf O O O O O O O O Hf O O Hf O Hf O O O O O Hf O O Hf O O O O O Hf O O O O Hf O Hf O O O Hf O O O O Zr O Zr O Gd Gd O O Zr O O O O O Gd O Gd O Zr", "tags": "1110001010101101001111000100110001011100111010110101001111011100011100002121211222111211111221211111222121112222222222212111111221222111211212221111111111111111111111", "positions_angstrom": [[7.541, 0.606, 9.978], [1.253, 7.766, 9.544], [9.99, 9.954, 13.011], [3.056, 2.138, 5.184], [9.836, 2.84, 7.477], [6.588, 8.017, 8.433], [10.031, 6.761, 12.272], [6.633, 6.939, 7.229], [2.777, 8.212, 9.234], [5.746, 5.693, 6.741], [2.81, 4.929, 11.93], [9.728, 3.36, 5.922], [9.516, 9.523, 10.369], [1.666, 4.244, 12.868], [7.892, 8.933, 8.279], [3.238, 1.416, 10.18], [4.562, 0.267, 6.351], [6.863, 2.815, 7.417], [5.246, 8.221, 10.961], [1.585, 1.83, 12.161], [2.152, 10.414, 16.276], [6.274, 7.457, 9.926], [1.737, 2.535, 6.017], [1.404, 1.349, 7.094], [3.181, 6.99, 6.597], [0.896, 6.194, 9.869], [0.522, 5.616, 8.426], [4.098, 9.515, 7.218], [0.12, 9.425, 11.584], [5.508, 9.808, 10.821], [2.936, 9.624, 8.369], [5.341, 8.984, 8.107], [10.031, 4.957, 6.047], [1.452, 10.133, 10.994], [1.696, 6.51, 6.196], [1.709, 1.19, 10.696], [3.694, 8.066, 10.557], [-0.002, 6.112, 13.662], [3.284, 7.019, 8.231], [5.412, 4.876, 8.102], [4.41, 2.328, 10.776], [0.636, 1.708, 9.584], [3.861, 5.73, 12.785], [1.871, 3.975, 6.786], [2.19, 5.474, 10.548], [6.883, 3.196, 5.822], [0.159, 6.783, 15.148], [1.73, 2.746, 13.494], [3.531, 8.483, 6.095], [9.192, 7.402, 15.5], [0.426, 2.668, 5.062], [5.387, 7.323, 14.014], [5.512, 3.273, 8.217], [0.095, 1.511, 8.049], [10.157, 5.905, 10.889], [0.608, 7.948, 11.99], [0.549, 2.32, 14.508], [8.57, 7.423, 12.416], [6.562, 4.777, 5.692], [5.496, 1.657, 11.796], [7.284, 0.087, 12.641], [8.604, 10.12, 9.155], [9.449, 0.382, 7.951], [4.343, 6.039, 6.017], [8.344, 2.953, 5.214], [6.531, 0.45, 11.278], [5.488, 2.826, 9.713], [5.647, 7.826, 12.462], [0.892, 5.282, 6.887], [4.426, 1.811, 5.975], [4.299, 2.592, 7.398], [5.72, 2.302, 5.127], [7.127, 2.045, 23.35], [-0.063, 3.695, 19.672], [1.874, 0.901, 23.77], [3.731, 8.296, 19.67], [3.627, 2.052, 23.35], [6.488, 6.6, 16.791], [9.309, 1.023, 18.5], [1.871, 6.155, 23.778], [0.124, 3.305, 21.771], [8.874, 8.595, 23.719], [1.698, 7.821, 17.887], [2.001, 9.544, 20.022], [3.592, 2.754, 16.415], [5.379, 0.901, 23.773], [3.708, 6.584, 16.927], [6.854, 3.049, 14.573], [3.389, 1.59, 18.411], [7.242, 3.24, 19.564], [9.508, 3.341, 17.952], [0.122, 5.83, 21.963], [3.622, 7.305, 23.347], [1.857, 10.639, 18.301], [8.875, 9.962, 22.241], [7.692, 8.147, 16.588], [7.145, 8.706, 19.633], [7.301, 1.526, 18.053], [-0.163, 3.476, 16.156], [-0.042, 9.914, 17.831], [8.872, 6.153, 23.78], [0.124, 2.048, 23.35], [5.376, 9.966, 22.245], [5.514, 2.018, 19.751], [5.374, 6.157, 23.777], [0.716, 1.643, 18.987], [9.483, 1.511, 16.352], [1.959, 4.068, 20.04], [7.127, 0.58, 21.952], [5.374, 3.343, 23.725], [8.875, 3.34, 23.733], [1.874, 9.969, 22.241], [1.871, 8.596, 23.713], [0.123, 8.556, 21.76], [7.125, 7.302, 23.35], [0.123, 0.583, 21.955], [8.874, 4.712, 22.258], [7.134, 3.303, 21.771], [5.37, 8.597, 23.719], [6.049, 5.83, 14.194], [3.625, 8.557, 21.761], [8.854, 4.558, 15.512], [3.802, 3.166, 19.749], [3.296, 6.412, 19.417], [5.369, 9.807, 20.093], [2.901, 8.338, 16.253], [5.094, 1.309, 16.459], [7.129, 8.552, 21.763], [3.623, 5.829, 21.964], [4.81, 4.093, 15.742], [3.628, 0.583, 21.957], [5.374, 4.717, 22.255], [1.876, 3.342, 23.725], [6.671, 4.268, 17.834], [8.703, 4.642, 20.207], [5.373, 4.527, 20.111], [0.122, 7.304, 23.347], [6.709, 9.545, 17.755], [5.345, 0.574, 18.341], [8.873, 0.896, 23.771], [8.791, 9.859, 20.019], [7.126, 5.829, 21.964], [1.871, 4.716, 22.254], [3.626, 3.305, 21.768], [4.067, 7.958, 14.668], [0.736, 5.638, 16.133], [3.839, 9.449, 17.971], [6.96, 4.766, 15.825], [8.871, 2.136, 20.085], [2.03, 5.591, 17.924], [0.342, 5.728, 18.979], [7.254, 1.295, 15.753], [5.044, 3.871, 13.571], [1.155, 8.098, 15.171], [3.802, 4.178, 18.035], [5.179, 5.778, 18.248], [1.742, 3.49, 16.868], [5.633, 7.357, 19.442], [6.582, 8.271, 14.735], [8.405, 9.851, 15.341], [8.428, 7.694, 18.447], [0.17, 10.443, 15.261], [3.15, 2.585, 14.315], [-0.002, 7.99, 19.319], [3.777, 3.589, 11.534], [8.056, 8.993, 13.503]]}, "run_times": ["melt and quench of 2 cells with the learned potential PET-MAD, 64 runs (166 atoms): 2,068 to 4,930 s each on 4 vCPUs (AMD EPYC, Intel Xeon).", "r²SCAN relaxation in VASP, 128 runs (166 atoms): 1,004 to 11,550 s each on 16 vCPUs (AMD EPYC, Intel Xeon).", "HSE06 single point in VASP, 4 runs (166 atoms): 1,607 to 2,056 s each on 16 vCPUs (AMD EPYC, Intel Xeon)."]}